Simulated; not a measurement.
{"formula": "Ag2Au2Bi", "space_group": "C2/m", "property": "orbital make-up of the electronic states", "method": {"name": "r²SCAN, with Löwdin's projections of the states", "program": "our DFT code", "known_error": "In our tests on 61 crystals, our DFT code and VASP agreed within 0.05 eV on a centre and 1 point on a share nine times in ten, but another choice of orbitals often changes a share by 10 to 60% of itself, and typically moves a centre by 0.1 eV, or by 0.3 for an early metal's d and 0.7 for a metal's p."}, "notes": ["Our DFT code projects the states on free atoms' orbitals, made orthogonal by Löwdin's method, and our own script averages over energy, so counts and shares are approximate.", "A shell's centre is the mean energy of the middle 80% of its filled states, over all its element's atoms, and its marks are the means around their 10% and 90% points. Its count includes its share of the bonds, so a formally empty shell has one too.", "Energies are from the Fermi level, and states are counted down to −12 eV, or −17 for Bi 6s and Bi 6p. A shell may have gaps between its marks, so its centre is a mean and needn't be a level. Weight in a distant band can pull a mark far out, and the centre too.", "Densities of states are of both spins, and are converged to about 5%, except beside narrow peaks and in dips. Those at the Fermi level are averaged over about 0.1 eV, so beside a steep edge they take in its tail.", "These states are calculated without spin–orbit coupling, which would split Au 5d and Bi 6p."], "caution": "Some of these results are doubtful; see the notes after them.", "structure": {"cell": {"a": 9.596, "b": 4.247, "c": 6.74, "beta": 133.8}, "sites": [["Ag", "4i", 0.1918, 0, 0.5983], ["Au", "4i", 0.4081, 0, 0.2172], ["Bi", "2a", 0, 0, 0]], "relaxed_in": "r²SCAN", "starting_structure": "a calculated one from the Alexandria database"}, "values": {"filled_shells": {"Ag 4d": {"electrons_per_atom": 9.9, "centre_eV": -4.75, "lower_mark_eV": -6.0, "upper_mark_eV": -3.4}, "Au 5d": {"electrons_per_atom": 9.8, "centre_eV": -4.36, "lower_mark_eV": -5.9, "upper_mark_eV": -2.9}, "Bi 6s": {"electrons_per_atom": 1.9, "centre_eV": -11.08, "lower_mark_eV": -12.3, "upper_mark_eV": -3.3}, "Bi 6p": {"electrons_per_atom": 3.5, "centre_eV": -3.71, "lower_mark_eV": -6.7, "upper_mark_eV": -0.5}}, "states_at_the_fermi_level_per_eV_per_atom": 0.25, "mean_states_per_eV_per_atom_in_ranges_from_the_fermi_level": {"−1.5 to 0 eV": 0.32, "−0.3 to 0 eV": 0.28, "0 to 0.3 eV": 0.24, "0 to 1.5 eV": 0.3}, "shares_at_the_fermi_level_percent": {"Bi 6p": 37, "Au 5d": 11, "Ag 4d": 7, "Bi 6s": 2, "the rest": 44}, "states_at_the_fermi_level_per_eV_per_atom_of_its_element": {"Ag 4d": 0.04, "Au 5d": 0.067, "Bi 6s": 0.027, "Bi 6p": 0.46}}, "ground_state": {"method": "r²SCAN", "program": "our DFT code", "energy_above_hull_meV_per_atom": 105, "magnetic_order": "none"}, "notes_on_the_results": {"notes": ["Within 1.5 eV of the Fermi level the density of states, per eV and atom and averaged over about 0.1 eV, is highest (0.42) at −0.50 eV. Within 1.5 eV of the Fermi level it is lowest (0.24) at +0.05 eV.", "The rest of the states lies in shells that aren't named, such as most elements' outer s, or in no orbital, as between the atoms. At the Fermi level it is so large that the named shells are a poor description. Most metals' empty p shells aren't projected on, so their neighbours' counts and shares take in part of that weight."]}, "run_times": {"this_property": ["Our DFT code, r²SCAN single point with density of states (5 atoms, 10×10×10 k-mesh, 18×18×18 k-mesh for the density of states): 63 s on 16 vCPUs (Intel Xeon)."]}}